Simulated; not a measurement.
{"formula": "BaPt2As2", "space_group": "I4/mmm", "property": "band gap", "method": {"name": "HSE06, without phonons or spin–orbit coupling, but for the values that name the coupling", "program": "dft", "known_error": "In our tests HSE06 closed several narrow gaps, of up to 0.3 eV, and an optical one of 0.75 eV. A zero can also be false where the real crystal has a lower symmetry."}, "caution": "The crystal's structure or ground state is in some doubt; see the notes after the results.", "values": {"band_gap_eV": 0.0, "band_gap_with_spin_orbit_eV": 0.0}, "structure": {"cell": {"a": 4.721, "c": 9.817}, "sites": [["Ba", "2a", 0, 0, 0], ["Pt", "4e", 0, 0, 0.346], ["As", "4d", 0, 0.5, 0.25]], "relaxed_in": "r²SCAN", "starting_structure": "a calculated one from the Alexandria database"}, "ground_state": {"method": "r²SCAN", "program": "dft", "energy_above_hull_meV_per_atom": 79, "band_gap_eV": 0.0, "band_gap_with_spin_orbit_eV": 0.0, "magnetic_order": "none"}, "notes_on_the_results": {"notes": ["When HSE06 is made self-consistent with spin–orbit coupling, there is still no gap.", "The remaining notes are on the crystal's structure and ground state.", "Another structure of this formula, one built by analogy with a form of BaPd₂As₂, in space group I4/mmm too but with its atoms arranged differently, lies 24 meV per atom below the crystal."]}, "run_times": {"this_property": ["HSE06 single point with band energies (5 atoms, 147 k-points, bands at 11 k-points): 19 s on 16 vCPUs (Intel Xeon).", "r²SCAN+SOC single point with band energies (5 atoms, 245 k-points, with a search for the band edges over many further k-points): 16 s on 16 vCPUs (Intel Xeon).", "HSE06+SOC single point with band energies (5 atoms, 147 k-points, bands at 3 k-points): 76 s on 16 vCPUs (Intel Xeon).", "Together these used 30 vCPU-minutes."]}}